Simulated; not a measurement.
{"formula": "HfZrO4", "space_group": "Cmmm", "property": "a dopant's or impurity's charge states, levels and formation energy", "of": {"defect": "Cd on Zr's site"}, "series": ["Guests on Zr's site in HfZrO4 (Cmmm)", "Cd on Zr's site in different crystals"], "results": {"r²SCAN": {"method": {"name": "r²SCAN supercell at one k-point, searched from several starting structures in PBEsol, corrected for its size, and set against HSE06's band edges, with the energies of the states that are stable or nearly so from a larger supercell of 144 atoms", "program": "VASP 6.6.1 for the supercells and the alignment of the band edges, and our DFT code for the host's permittivities, gap in HSE06 and competing phases, with our own scripts for the search, the relaxations and the size correction", "known_error": "As it's run here, against 16 measured levels of s and p elements on a site (12 in Si or Ge), this method was 0.09 eV off on average, or 7% of the gap (34% at worst), where guessing mid-gap is 31% off. That passed our mark. It gave no value for 2 more. The tests of the method as it's run here weren't blind: the calculation, and our rules for which values count, were refined after results on those cases had been seen, though nothing was fitted to them. Formation energies were checked only for 8 interstitial 3d metals in Si, and were 0.43 eV (16%) from measured ones on average, and mostly too low.", "formation_energies": "They are VASP's, all lowered by 0.01 eV, which is our DFT code's difference from it on single points at a charge of −2, each with its own elements. That is because VASP's PAW files here are lighter. At a charge of +1 the shifted energy still lies about 0.17 eV above our DFT code's."}, "values": {"host_band_gap_in_HSE06_eV": 5.3, "stable_charges": null, "transition_levels": [{"charges": "+1/0", "above_valence_band_eV": null, "below_conduction_band_eV": null}, {"charges": "0/-1", "above_valence_band_eV": null, "below_conduction_band_eV": null}, {"charges": "-1/-2", "above_valence_band_eV": 0.84, "below_conduction_band_eV": 4.46}], "formation_energy_with_fermi_level_at_valence_band_top_eV": {"+1": 3.47, "0": null, "-1": 4.49, "-2": 5.33}, "formation_energy_with_fermi_level_in_mid_gap_eV": 0.03, "growth_for_these_energies": {"favours_the_defect": "most", "chemical_potentials_from_elements_at_0_K_eV": {"Cd": -1.42, "Zr": -9.04}, "in_equilibrium_with": ["the phases into which the crystal would decompose, in its place", "O₂ gas at 1000 K and 1 bar", "solid CdO from the Materials Project", "solid ZrO₂ from the Materials Project"]}, "unpaired_electrons": {"+1": 1, "0": 0, "-1": 1, "-2": 0}}, "bader_charges": {"method": "Bader's partition of r²SCAN's density in our DFT code, on VASP's structures and spins, in units of e. They are usually much smaller than formal charges.", "by_the_cell's_charge": {"+1": {"guest": 1.37, "atom_that_it_replaces": 2.72, "nearest_neighbours": [{"element": "O", "count": 6, "mean_charge": -1.03, "in_the_perfect_crystal": -1.36}]}, "−1": {"guest": 1.45, "atom_that_it_replaces": 2.72, "nearest_neighbours": [{"element": "O", "count": 6, "mean_charge": -1.26, "in_the_perfect_crystal": -1.36}]}, "−2": {"guest": 1.37, "atom_that_it_replaces": 2.72, "nearest_neighbours": [{"element": "O", "count": 6, "mean_charge": -1.32, "in_the_perfect_crystal": -1.36}]}}}, "second_code": {"method": "Our DFT code repeated the stable states in r²SCAN as single points on VASP's structures and spins, with its own PAW files and its own energies of the elements. It then searched each for a lower electronic state, with the spin free and the atoms held. The structures, the band edges, any change in a larger supercell and any hydrogen-like estimate are taken from the first calculation, so those aren't checked.", "levels_above_valence_band": {"(−1/−2)": {"VASP_eV": 0.84, "dft_eV": 0.87, "difference_as_percent_of_the_gap": 0.7}}, "formation_energy_from_the_elements_in_mid_gap": {"VASP_eV": 7.66, "dft_eV": 7.66, "difference_as_percent": -0.1}, "search_by_charge": {"+1": "It found no state more than 0.05 eV lower.", "−1": "It found no state more than 0.05 eV lower.", "−2": "It found no state more than 0.05 eV lower."}}, "g0w0": {"method": "Our DFT code ran G₀W₀ from r²SCAN, without spin–orbit coupling, on the host's own cell, with a k-mesh of 5×3×3, and on the defect's closed shells, with the supercell's 72 sites and one k-point. A closed shell's quasiparticle gives the level with the atoms held, and our own code corrects that for the cell's size, taking its charge as a point. VASP's energy of the relaxation that follows is added where an electron leaves, and subtracted where one arrives. A level that takes several electrons at once is the mean of its steps. These levels weren't converged in the cell's size or checked against measurements, and a d or f level can depend strongly on the functional from which G₀W₀ starts.", "host's_gap_eV": 5.73, "levels": {"(−1/−2)": {"no_value_in_G₀W₀": "Some of the charge went to a band."}}}}, "HSE06": {"method": {"name": "HSE06 supercell at one k-point, with the atoms relaxed from where r²SCAN left them after a search in PBEsol, and corrected for its size, with r²SCAN's changes of energy in a larger supercell of 144 atoms", "program": "Our DFT code, after the semilocal runs in VASP 6.6.1, with our own scripts for the search, the relaxations and the size correction", "known_error": "As it's run here, against 18 measured levels of s and p elements on a site (13 in Si or Ge), this method was 0.08 eV off on average, or 9% of the gap (36% at worst), and mostly too high, where guessing mid-gap is 32% off. That passed our mark. The tests of the method as it's run here weren't blind: the calculation, and our rules for which values count, were refined after results on those cases had been seen, though nothing was fitted to them."}, "values": {"host_band_gap_eV": 5.36, "stable_charges": null, "transition_levels": [{"charges": "+1/-2", "above_valence_band_eV": null, "below_conduction_band_eV": null}]}}, "DD-RSH-CAM": {"method": {"name": "DD-RSH-CAM supercell at one k-point, with the atoms relaxed from where r²SCAN left them after a search in PBEsol, and corrected for its size, with r²SCAN's changes of energy in a larger supercell of 144 atoms", "program": "Our DFT code, after the semilocal runs in VASP 6.6.1, with our own scripts for the search, the relaxations and the size correction", "known_error": "As it's run here, against 16 measured levels of s and p elements on a site (13 in Si or Ge), this method was 0.10 eV off on average, or 10% of the gap (42% at worst), and mostly too high, where guessing mid-gap is 31% off. That passed our mark. It gave no value for 2 more. The tests of the method as it's run here weren't blind: the calculation, and our rules for which values count, were refined after results on those cases had been seen, though nothing was fitted to them."}, "values": {"host_band_gap_eV": 6.52, "stable_charges": null, "transition_levels": [{"charges": "+1/-1", "above_valence_band_eV": null, "below_conduction_band_eV": null}, {"charges": "-1/-2", "above_valence_band_eV": 1.65, "below_conduction_band_eV": 4.87}]}}}, "formation_energy_from_the_elements_in_mid_gap": {"about": "The guest comes from its element at 0 K, and any atom that it replaces returns to its own, so no compound limits their chemical potentials. The Fermi level is in the middle of HSE06's gap, and each method has its own lowest charge there. The elements have r²SCAN's structures and magnetic orders in each method, but for weak moments and moves worth under 0.05 eV, and any change that r²SCAN found in a larger supercell is added in each. Unless it's noted otherwise, the r²SCAN and rev-vdW-DF2 values are VASP's, shifted by our DFT code's difference from it on single points in r²SCAN. The HSE06 value comes from the same code and supercells as its levels, with no dispersion forces. The rev-vdW-DF2 value comes from single points in VASP on r²SCAN's structures and spins, at each charge within 0.5 eV of the lowest in r²SCAN. HSE06's and rev-vdW-DF2's formation energies haven't been checked against measurements. HSE06's value rests on elemental Zr, and a hybrid is poorly suited to a metal with partly filled d bands.", "r²SCAN": {"program": "VASP, shifted towards our DFT code", "charge": -2, "energy_eV": 7.66}, "HSE06": {"program": "our DFT code", "charge": -2, "energy_eV": 7.82, "by_charge_with_fermi_level_at_valence_band_top_eV": {"−2": 13.17}}, "rev-vdW-DF2": {"program": "VASP, shifted towards our DFT code", "charge": -2, "energy_eV": 7.42}, "agreement": {"on_the_sign": "they agree", "spread_eV": 0.4, "spread_as_percent_of_the_mean_size": 5}}, "explaining_quantities": {"about": "These are for the first supercell, and the charges that came out stable, except those whose energy is only an estimate. Each functional relaxes from the last one's structure, and stops once it's predicted to gain under 8 meV more (16 in r²SCAN, after its first step), so distances may be a few hundredths of an Å off its own minimum, or still the last one's. One k-point can split bonds that should be equal, by as much as 6% for a soft centre in a narrow gap, and so a splitting of that size doesn't show a real distortion. A guest's move off its site may be false too. Orbitals are Kohn–Sham ones at the supercell's one k-point, which misses the band edges, and count from that functional's own valence-band top with no correction for the cell's charge, so they aren't transition levels. The nearest atoms needn't all be bonded.", "host_band_edges_on_r²SCAN's_structure_with_the_mean_potentials_aligned": {"r²SCAN": {"valence_band_top_eV": 0.0, "conduction_band_bottom_eV": 4.17}, "HSE06": {"valence_band_top_eV": -0.7, "conduction_band_bottom_eV": 4.59}}, "host_static_permittivity_in_r²SCAN_principal_values": [27.3, 30.3, 32.2], "r²SCAN": {"moments_and_shares": "within VASP's atomic spheres", "nearest_atoms_of_the_replaced_atom_Å": {"O": [2.11, 2.11, 2.11, 2.11, 2.11, 2.11]}, "by_charge": {"+1": {"is_settled": false, "nearest_atoms_Å": {"O": [2.11, 2.15, 2.17, 2.3, 2.34, 2.48]}, "guest_off_its_site_Å": 0.35, "largest_move_of_a_host_atom_Å": 1.32, "the_cell's_moment_μB": 1, "moment_on_the_guest_μB": 0.02, "highest_filled_orbital": {"eV": -0.14, "percent_on_the_guest": 0}, "lowest_empty_orbital": {"eV": 0.71, "percent_on_the_guest": 4}}, "-1": {"is_settled": false, "nearest_atoms_Å": {"O": [2.21, 2.21, 2.23, 2.23, 2.23, 2.23]}, "guest_off_its_site_Å": 0.0, "largest_move_of_a_host_atom_Å": 0.13, "the_cell's_moment_μB": 1, "moment_on_the_guest_μB": 0.1, "highest_filled_orbital": {"eV": -0.11, "percent_on_the_guest": 0}, "lowest_empty_orbital": {"eV": 0.06, "percent_on_the_guest": 15}}, "-2": {"is_settled": false, "no_atom_moved_in_this_functional": true, "nearest_atoms_Å": {"O": [2.21, 2.21, 2.29, 2.29, 2.3, 2.3]}, "guest_off_its_site_Å": 0.01, "largest_move_of_a_host_atom_Å": 0.19, "the_cell's_moment_μB": 0, "highest_filled_orbital": {"eV": -0.07, "percent_on_the_guest": 14}, "lowest_empty_orbital": {"eV": 4.36, "percent_on_the_guest": 0}}}}, "HSE06": {"moments_and_shares": "Hirshfeld's and Voronoi's, in our DFT code", "nearest_atoms_of_the_replaced_atom_Å": {"O": [2.1, 2.1, 2.1, 2.1, 2.11, 2.11]}, "by_charge": {"+2": {"is_settled": false, "nearest_atoms_Å": {"O": [2.11, 2.15, 2.17, 2.26, 2.47, 2.76]}, "guest_off_its_site_Å": 0.25, "largest_move_of_a_host_atom_Å": 1.59, "the_cell's_moment_μB": 0, "highest_filled_orbital": {"eV": -0.16, "percent_on_the_guest": 1}, "lowest_empty_orbital": {"eV": 4.54, "percent_on_the_guest": 3}}, "+1": {"is_settled": false, "nearest_atoms_Å": {"O": [2.08, 2.11, 2.15, 2.33, 2.4, 2.52]}, "guest_off_its_site_Å": 0.45, "largest_move_of_a_host_atom_Å": 1.34, "the_cell's_moment_μB": 1, "moment_on_the_guest_μB": 0.03, "highest_filled_orbital": {"eV": -0.14, "percent_on_the_guest": 0}, "lowest_empty_orbital": {"eV": 2.39, "percent_on_the_guest": 3}}, "-2": {"is_settled": false, "nearest_atoms_Å": {"O": [2.21, 2.21, 2.28, 2.28, 2.29, 2.29]}, "guest_off_its_site_Å": 0.01, "largest_move_of_a_host_atom_Å": 0.19, "the_cell's_moment_μB": 0, "highest_filled_orbital": {"eV": -0.12, "percent_on_the_guest": 10}, "lowest_empty_orbital": {"eV": 5.5, "percent_on_the_guest": 0}}}}, "DD-RSH-CAM": {"moments_and_shares": "Hirshfeld's and Voronoi's, in our DFT code", "nearest_atoms_of_the_replaced_atom_Å": {"O": [2.09, 2.09, 2.09, 2.09, 2.11, 2.11]}, "by_charge": {"+2": {"is_settled": false, "nearest_atoms_Å": {"O": [2.11, 2.16, 2.17, 2.26, 2.48, 2.76]}, "guest_off_its_site_Å": 0.25, "largest_move_of_a_host_atom_Å": 1.59, "the_cell's_moment_μB": 0, "highest_filled_orbital": {"eV": -0.17, "percent_on_the_guest": 0}, "lowest_empty_orbital": {"eV": 6.04, "percent_on_the_guest": 6}}, "+1": {"is_settled": false, "nearest_atoms_Å": {"O": [2.08, 2.11, 2.15, 2.35, 2.4, 2.52]}, "guest_off_its_site_Å": 0.46, "largest_move_of_a_host_atom_Å": 1.37, "the_cell's_moment_μB": 1, "moment_on_the_guest_μB": 0.02, "highest_filled_orbital": {"eV": -0.15, "percent_on_the_guest": 0}, "lowest_empty_orbital": {"eV": 4.06, "percent_on_the_guest": 4}}, "-1": {"is_settled": false, "nearest_atoms_Å": {"O": [2.22, 2.22, 2.23, 2.24, 2.3, 2.36]}, "guest_off_its_site_Å": 0.12, "largest_move_of_a_host_atom_Å": 0.22, "the_cell's_moment_μB": 1, "moment_on_the_guest_μB": 0.01, "highest_filled_orbital": {"eV": -0.16, "percent_on_the_guest": 0}, "lowest_empty_orbital": {"eV": 3.65, "percent_on_the_guest": 1}}, "-2": {"is_settled": false, "nearest_atoms_Å": {"O": [2.22, 2.23, 2.29, 2.29, 2.29, 2.29]}, "guest_off_its_site_Å": 0.0, "largest_move_of_a_host_atom_Å": 0.2, "the_cell's_moment_μB": 0, "highest_filled_orbital": {"eV": -0.12, "percent_on_the_guest": 8}, "lowest_empty_orbital": {"eV": 6.67, "percent_on_the_guest": 0}}}}}, "structure": {"host": {"relaxed_in": "r²SCAN", "relaxed_by": "our DFT code", "cell": {"a": 6.855, "b": 6.871, "c": 3.238}, "sites": [["Hf", "2a", 0, 0, 0], ["Zr", "2c", 0.5, 0, 0.5], ["O", "4g", 0.3043, 0, 0], ["O", "4j", 0, 0.1935, 0.5]], "starting_structure": "a calculated one from the Materials Project"}, "defect_in_r²SCAN": {"supercell_vectors_Å": [[6.855, -6.871, 0.0], [-6.855, -6.871, 0.0], [0.0, 0.0, -9.715]], "the_16_nearest_atoms_from_the_guest_by_charge_Å": {"+1, not settled": [["O", -0.32, 2.09, -0.1], ["O", 1.21, -0.29, 1.75], ["O", 1.15, -0.26, -1.82], ["O", -1.65, -0.26, 1.58], ["O", -1.16, -1.81, -0.92], ["O", -1.62, -0.77, -1.71], ["Zr", -0.32, -0.22, 3.09], ["O", 3.12, 1.12, -0.07], ["Zr", -0.08, -0.2, -3.41], ["O", 3.21, -1.51, -0.08], ["Hf", 3.2, -0.21, 1.56], ["Hf", 3.17, -0.2, -1.7], ["Hf", -0.29, 3.25, 1.53], ["O", -0.3, 1.9, 3.13], ["Hf", -0.29, 3.29, -1.69], ["O", -0.31, 1.88, -3.27]], "-1, not settled": [["O", 0.0, -2.21, 0.0], ["O", 0.0, 2.21, 0.0], ["O", -1.41, 0.0, -1.73], ["O", 1.41, 0.0, -1.73], ["O", 1.41, 0.0, 1.73], ["O", -1.41, 0.0, 1.73], ["Zr", 0.0, 0.0, -3.22], ["Zr", 0.0, 0.0, 3.22], ["O", -3.43, 1.32, 0.0], ["O", -3.43, -1.32, 0.0], ["O", 3.43, 1.32, 0.0], ["O", 3.43, -1.32, 0.0], ["Hf", 0.0, -3.42, 1.6], ["Hf", 0.0, 3.43, 1.6], ["Hf", 0.0, 3.42, -1.61], ["Hf", 0.0, -3.43, -1.61]], "-2, not settled": [["O", 0.01, 2.21, 0.0], ["O", 0.03, -2.21, 0.0], ["O", -1.44, -0.03, -1.78], ["O", -1.43, -0.01, 1.78], ["O", 1.45, 0.0, -1.78], ["O", 1.45, 0.0, 1.78], ["Zr", 0.01, 0.0, -3.21], ["Zr", 0.01, 0.0, 3.21], ["O", -3.42, 1.32, 0.0], ["O", -3.43, -1.33, 0.0], ["O", 3.45, 1.32, 0.0], ["O", 3.45, -1.33, 0.0], ["Hf", 0.01, -3.42, -1.6], ["Hf", 0.01, 3.42, 1.61], ["Hf", -3.41, -0.01, -1.62], ["Hf", -3.41, 0.0, 1.63]]}}}, "notes": {"on all the methods": ["Charges from +2 to −4 were calculated, in a supercell of 72 atoms whose images lie 9.7 Å apart. There, at one mean-value k-point, away from Γ, VASP relaxed 68 defect structures with PBEsol, and then, with r²SCAN, the best at each charge that the defect held. A relaxation stops, often at its first step in the second functional, once it is predicted to gain under 4 meV more in the first or 8 meV in the second (16 after its first step), and that gain is counted. One that runs out of steps may have up to 50 meV left. The size correction (after Kumagai and Oba) uses a static permittivity of 27 to 32 by axis. Of the structures in PBEsol, 28 began from random distortions, at charges of +1, −1 and −2, and 14 of these came to no usable end. Where PBEsol left other forms near the best there, the lowest few were relaxed in r²SCAN too. Last, four in PBEsol began from the best structure of a nearby charge. That stage found no clearly lower state that is counted.", "Only the nearest neighbours are listed, so longer bonds may be left out.", "Every value leaves out spin–orbit coupling, which in r²SCAN hardly changes the host's gap.", "The host was relaxed with its symmetry kept. On a coarser k-mesh that both codes took, VASP's gap with the supercell's PAW files differs from our DFT code's in HSE06 by −0.014 eV (−0.3%), and in DD-RSH-CAM by −0.007 eV (−0.1%).", "DD-RSH-CAM's share of exact exchange comes from the electronic permittivity in r²SCAN, and wasn't made self-consistent. Fitted to the screening in the random-phase approximation on r²SCAN's bands, its inverse range is 1.44 Å⁻¹.", "The search can still miss a lower structure. In 91 settled defects of a random sample, twelve further random starting structures at each charge that they held lowered the least energy at some Fermi level by over 0.1 eV in 11, in r²SCAN's first supercell. The median of those falls was 0.4 eV (17% of the gap), and the largest 1.9 eV. Counting unstable charges too, 27 of 424 states fell by over 0.1 eV. This record's values include no such further random structures.", "To scale any error here, 0.1 eV is 1.9% of this crystal's gap in HSE06. The tests and other runs of ours that the methods' notes cite mostly used earlier builds of the programs."], "on r²SCAN": ["Aligned by the mean electrostatic potential, HSE06's valence-band top lies 0.70 eV below r²SCAN's, and its conduction-band bottom 0.42 eV above r²SCAN's, whose gap is 4.17 eV with the supercell's settings. Unless it is said below, a deep level stays put while those edges move, so its depth changes by that edge's shift.", "With r²SCAN, VASP also relaxed the states that are stable or nearly so in a larger supercell, of 144 atoms whose images lie 13.7 Å apart, and corrected them likewise. That changed their energies by −0.03 eV at +1, −0.08 eV at 0, 0.00 eV at −1, −0.01 eV at −1 with the hole trapped and +0.03 eV at −2. The results include those changes, while the structures and the relaxation that follows a capture are the first cell's. Any other charge takes the change of the nearest one that was repeated without a trapped carrier. Counting from the valence-band top, the first cell alone gave (+1/−1) unsettled at 0.50 eV; (−1/−2) at 0.80 eV. Not all of that is settled.", "At a charge of −2, it has 6 O at 2.21 to 2.30 Å, where Zr had 6 O at 2.10 Å. At a charge of −1, with one unpaired electron and 76% of the atoms' spin on four O and one Cd, it has 6 O at 2.22 Å, where Zr had 6 O at 2.10 Å. At a charge of +1, with one unpaired electron and 70% of the atoms' spin on two O, it has 6 O at 2.11 to 2.48 Å, where Zr had 6 O at 2.10 Å, and lies 0.4 Å off the site, and one O atom has moved 1.3 Å off its site, and two O have formed a bond of 1.39 Å.", "These energies put the crystal 53 meV per atom above its competing phases of other formulas, so it is taken as level with them, which narrows the chemical potentials' range or fixes them.", "The following capture's numbers are only for information, and aren't settled, since the energy of one of its two charges isn't. At a charge of +1 the defect can capture an electron from the conduction-band bottom, which frees 4.34 eV. The atoms then move, by 3.3 amu^½ Å in mass-weighted distance, and give 1.23 eV to phonons, so the emission peaks at 3.11 eV. Of that relaxation, 0.34 eV is the correction for the cell's size, mostly for the ions' polarisation beyond it. The motion and its forces are only those within the cell. By the forces that set off that motion, the phonons' mean energy is 75 meV, and so the Huang–Rhys factor is 16. That makes the band 0.71 eV wide at half its height in the cold, and 0.75 eV at 300 K. The two states' parabolas cross 2.0 eV up, which is the classical barrier to capture without light. Any error in HSE06's gap passes into these energies. This capture is at the level (+1/0), 0.96 eV above the valence-band top and 4.34 eV below the conduction-band bottom. That isn't among the levels above, since the state at a charge of 0 misses being stable by 0.45 eV where it comes nearest. In that state, it has 6 O at 2.13 to 2.49 Å, where Zr had 6 O at 2.10 Å, and lies 0.4 Å off the site, and one O atom has moved 1.1 Å off its site, and two O have formed a bond of 1.51 Å.", "The closed shell at a charge of 0 came out unstable beside a stable open one, from whose structure it may not have been started. So a lower form or spin of it may have been missed, and its energy and levels aren't settled.", "These numbers aren't settled, and are only for information. The charges that came out stable are +1, −1 and −2. With the Fermi level at the valence-band top, the formation energy came out at 4.43 eV at a charge of 0. Counted from the valence-band top, the runs put the level (+1/−1) at 0.51 eV.", "With the Fermi level at the valence-band top, the formation energy is 4.57 eV at a charge of +2. By these runs that charge is never stable, and in a larger cell the defect may not keep it.", "O₂ is taken as no richer than at 1000 K and 1 bar, and all else is at 0 K. With the Fermi level less than 2.64 eV below the conduction-band bottom its energy is below zero, so it would form until it had pushed the Fermi level back. No growth is in equilibrium with so unstable a crystal. ", "The depth of the level (−1/−2) is nearly all the valence-band top's move to HSE06's and the size correction, so it may in truth be shallow. HSE06 often makes so wide a gap too narrow, by a few tenths of an eV or, in the widest, by over 2 eV, so levels may lie further from one edge or both than is given, and one just inside the true gap may be missed. The edges' error also passes into the formation energies of charged states, and of those with a shallow or localised carrier.", "The chemical potentials rest on energies at 0 K in r²SCAN, by our DFT code, of the elements, the host and any competing phases, each relaxed within its symmetry and searched for lower magnetic states in small cells. Those phases were picked from lists of known and predicted crystals by earlier calculations and learned potentials' estimates, so one may have been missed. Unmeasured cells that seem to be only the host with a little of the guest weren't counted.", "Between the charges +1 and −1 this Cd's Bader charge changes by only 0.08 e, so the carriers that make that difference probably lie mostly on the host's atoms.", "Between the charges −1 and −2 this Cd's Bader charge changes by only 0.08 e, so the carriers that make that difference probably lie mostly on the host's atoms."], "on HSE06": ["Our DFT code then relaxed the perfect cell and six of the defect's structures in HSE06, on the same lattice. The perfect cell's atoms moved by up to 0.01 Å, which gained 0.09 eV, and the defect's structures were given the same moves beforehand. The valence-band top and the gap of 5.36 eV are HSE06's by our DFT code for the crystal's own cell, whose atoms were relaxed likewise, but on a k-mesh and with its symmetry kept. That widened the gap by 0.06 eV.", "The study in r²SCAN has these doubts. The closed shell at a charge of 0 came out unstable beside a stable open one, from whose structure it may not have been started. So a lower form or spin of it may have been missed, and its energy and levels aren't settled. The hybrid started only from its structures, so a level beside a charge of 0 isn't settled here either.", "A charge of +2 isn't counted, since its last carriers may belong to the host, and stay near the defect only in so small a cell. But it may be a real state of the defect.", "At each structure's end our DFT code searched for a lower electronic state, with the net spin free. The atoms were held in that search, so it can miss a state that is lower only once they have moved. For the states that count it found none more than 0.03 eV lower.", "With r²SCAN, VASP also relaxed the states that are stable or nearly so in a larger supercell, of 144 atoms whose images lie 13.7 Å apart, and corrected them likewise. That changed their energies by −0.03 eV at +1, −0.08 eV at 0, 0.00 eV at −1 and +0.03 eV at −2. HSE06 wasn't run in that cell, and its energies at those charges are given the same changes. Any other charge takes the change of the nearest one that was repeated without a trapped carrier. Where its own hole is spread and not trapped, that state takes the change of the one without it.", "As the Fermi level rises through the gap, the defect's charge seems to go from +2 to +1, then −2. (+2/+1) isn't settled, and came out 0.55 eV above the valence-band top and 4.81 eV below the conduction-band bottom. (+1/−2) isn't settled, and came out 0.74 eV above the valence-band top and 4.61 eV below the conduction-band bottom. It takes more than one electron at once (negative U), and there the charge 0 lies 0.30 eV higher and −1 lies 0.15 eV higher.", "Counting from the valence-band top, the study from r²SCAN's energies, in HSE06's gap of 5.30 eV on r²SCAN's structure, has (+1/−1) at 0.51 eV; (−1/−2) at 0.84 eV. Not all of that study's levels are settled.", "At a charge of −2, it has 6 O at 2.21 to 2.29 Å, where Zr had 6 O at 2.10 Å. At a charge of +1, with one unpaired electron and 85% of the atoms' spin on two O, it has 6 O at 2.08 to 2.52 Å, where Zr had 6 O at 2.10 Å, and lies 0.5 Å off the site, and one O atom has moved 1.3 Å off its site, and two O have formed a bond of 1.31 Å. At a charge of +2, it has 5 O at 2.11 to 2.47 Å, where Zr had 6 O at 2.10 Å (of which 1 O is now 2.76 Å away), and one O atom has moved 1.6 Å off its site, and two O have formed a bond of 1.39 Å.", "The defect's own relaxation in HSE06 gained 1.27 eV at +2, 0.10 eV at +1, 0.03 eV at 0, 0.01 eV at −1 and 0.01 eV at −2.", "The following capture's numbers are only for information, and aren't settled, since one of its two states isn't counted as stable. At a charge of +1 the defect can capture an electron from the conduction-band bottom, which frees 4.31 eV. The atoms then move, by 3.5 amu^½ Å in mass-weighted distance, and give 1.65 eV to phonons, so the emission peaks at 2.67 eV. Of that relaxation, 0.37 eV is the correction for the cell's size, mostly for the ions' polarisation beyond it. The motion and its forces are only those within the cell. By the forces that set off that motion, the phonons' mean energy is 93 meV, and so the Huang–Rhys factor is 18. That makes the band 0.92 eV wide at half its height in the cold, and 0.95 eV at 300 K. The two states' parabolas cross 1.1 eV up, which is the classical barrier to capture without light. Any error in HSE06's gap passes into these energies. This capture is at the level (+1/0), 1.05 eV above the valence-band top and 4.31 eV below the conduction-band bottom. That isn't among the levels above, since the state at a charge of 0 misses being stable by 0.30 eV where it comes nearest. In that state, it has 6 O at 2.12 to 2.47 Å, where Zr had 6 O at 2.10 Å, and lies 0.4 Å off the site, and one O atom has moved 1.2 Å off its site, and two O have formed a bond of 1.47 Å.", "HSE06 often makes so wide a gap too narrow, by a few tenths of an eV or, in the widest, by over 2 eV, so levels may lie further from one edge or both than is given, and one just inside the true gap may be missed.", "The search can miss holes that are trapped on separate anions, and the hybrid was given a further start for them only where its notes say so, on one choice of atoms. So a state with several holes may lie lower than any here, by some tenths of an eV or more, which would move or add levels on the valence band's side.", "This Cd has no valence electron left to give once the defect's charge is −2, so at +2 the further holes are on the host's atoms."], "on DD-RSH-CAM": ["Our DFT code then relaxed the perfect cell and six of the defect's structures in DD-RSH-CAM, on the same lattice. The perfect cell's atoms moved by up to 0.02 Å, which gained 0.13 eV, and the defect's structures were given the same moves beforehand. The valence-band top and the gap of 6.52 eV are DD-RSH-CAM's by our DFT code for the crystal's own cell, whose atoms were relaxed likewise, but on a k-mesh and with its symmetry kept. That widened the gap by 0.09 eV. DD-RSH-CAM's share of exact exchange falls from 100% at short range to 22% at long range, which is the inverse of the crystal's electronic permittivity, and is half way between at 0.3 Å. Where a band edge is made of d levels whose shell isn't full, DD-RSH-CAM's gap can be far too wide: by 1 to 3 eV in the monoxides from MnO to NiO (Liu et al., 2020, J. Phys.: Condens. Matter 32, 015502). In our tests it is 0.7 eV too wide in TiO₂, whose shell is empty, and in LiCoO₂, whose cobalt has no moment, it is 6.5 eV where HSE06 gives 4.2.", "The study in r²SCAN has these doubts. The closed shell at a charge of 0 came out unstable beside a stable open one, from whose structure it may not have been started. So a lower form or spin of it may have been missed, and its energy and levels aren't settled. The hybrid started only from its structures, so a level beside a charge of 0 isn't settled here either.", "A charge of +2 isn't counted, since its last carriers may belong to the host, and stay near the defect only in so small a cell. But it may be a real state of the defect.", "At each structure's end our DFT code searched for a lower electronic state, with the net spin free. The atoms were held in that search, so it can miss a state that is lower only once they have moved. For the states that count it found none more than 0.03 eV lower.", "With r²SCAN, VASP also relaxed the states that are stable or nearly so in a larger supercell, of 144 atoms whose images lie 13.7 Å apart, and corrected them likewise. That changed their energies by −0.03 eV at +1, −0.08 eV at 0, 0.00 eV at −1 and +0.03 eV at −2. DD-RSH-CAM wasn't run in that cell, and its energies at those charges are given the same changes. Any other charge takes the change of the nearest one that was repeated without a trapped carrier. Where its own hole is spread and not trapped, that state takes the change of the one without it.", "As the Fermi level rises through the gap, the defect's charge seems to go from +2 to +1, then −1, then −2. (+2/+1) isn't settled, and came out 1.22 eV above the valence-band top and 5.30 eV below the conduction-band bottom. (+1/−1) isn't settled, and came out 1.47 eV above the valence-band top and 5.05 eV below the conduction-band bottom. It takes more than one electron at once (negative U), and there the charge 0 lies 0.42 eV higher. (−1/−2) lies 1.65 eV above the valence-band top and 4.87 eV below the conduction-band bottom.", "Counting from the valence-band top, the study from r²SCAN's energies, in HSE06's gap of 5.3 eV, has (+1/−1) at 0.51 eV; (−1/−2) at 0.84 eV. That puts (+1/−1) 4.79 eV and (−1/−2) 4.46 eV below HSE06's conduction-band bottom. Not all of that study's levels are settled.", "At a charge of −2, it has 6 O at 2.22 to 2.29 Å, where Zr had 6 O at 2.09 Å. At a charge of −1, with one unpaired electron and 88% of the atoms' spin on one O, it has 6 O at 2.22 to 2.36 Å, where Zr had 6 O at 2.09 Å. At a charge of +1, with one unpaired electron and 89% of the atoms' spin on two O, it has 6 O at 2.08 to 2.52 Å, where Zr had 6 O at 2.09 Å, and lies 0.5 Å off the site, and one O atom has moved 1.4 Å off its site, and two O have formed a bond of 1.29 Å. At a charge of +2, it has 5 O at 2.11 to 2.48 Å, where Zr had 6 O at 2.09 Å (of which 1 O is now 2.76 Å away), and lies 0.3 Å off the site, and one O atom has moved 1.6 Å off its site, and two O have formed a bond of 1.38 Å.", "The defect's own relaxation in DD-RSH-CAM gained 2.07 eV at +2, 0.21 eV at +1, 0.07 eV at 0, 0.03 eV at −1 and 0.01 eV at −2.", "The following capture's numbers are only for information, and aren't settled, since one of its two states isn't counted as stable. At a charge of +1 the defect can capture an electron from the conduction-band bottom, which frees 4.64 eV. The atoms then move, by 3.5 amu^½ Å in mass-weighted distance, and give 1.81 eV to phonons, so the emission peaks at 2.82 eV. Of that relaxation, 0.38 eV is the correction for the cell's size, mostly for the ions' polarisation beyond it. The motion and its forces are only those within the cell. By the forces that set off that motion, the phonons' mean energy is 99 meV, and so the Huang–Rhys factor is 18. That makes the band 1.00 eV wide at half its height in the cold, and 1.02 eV at 300 K. The two states' parabolas cross 1.1 eV up, which is the classical barrier to capture without light. Any error in DD-RSH-CAM's gap passes into these energies. This capture is at the level (+1/0), 1.89 eV above the valence-band top and 4.64 eV below the conduction-band bottom. That isn't among the levels above, since the state at a charge of 0 misses being stable by 0.42 eV where it comes nearest. In that state, it has 6 O at 2.12 to 2.46 Å, where Zr had 6 O at 2.09 Å, and lies 0.4 Å off the site, and one O atom has moved 1.2 Å off its site, and two O have formed a bond of 1.45 Å.", "The search can miss holes that are trapped on separate anions, and the hybrid was given a further start for them only where its notes say so, on one choice of atoms. So a state with several holes may lie lower than any here, by some tenths of an eV or more, which would move or add levels on the valence band's side.", "This Cd has no valence electron left to give once the defect's charge is −2, so at +2 the further holes are on the host's atoms."]}, "run_times": ["HSE06 single point, with a search for lower states, in our DFT code, 2 runs (72 atoms): 461 to 493 s each on 8 vCPUs (AMD EPYC, Intel Xeon).", "HSE06 relaxation, with a search for lower states, in our DFT code, 7 runs (72 atoms): 308 to 3,656 s each on 8 vCPUs (AMD EPYC, Intel Xeon).", "HSE06 band edges of the host in our DFT code (6 atoms): 9 s on 16 vCPUs (AMD EPYC).", "HSE06 relaxation of the host's own cell in our DFT code (6 atoms): 38 s on 8 vCPUs (Intel Xeon).", "HSE06 band edges of the host in our DFT code (6 atoms): 15 s on 8 vCPUs (AMD EPYC).", "DD-RSH-CAM single point, with a search for lower states, in our DFT code, 2 runs (72 atoms): 309 to 762 s each on 8 vCPUs (AMD EPYC).", "DD-RSH-CAM relaxation, with a search for lower states, in our DFT code, 7 runs (72 atoms): 475 to 5,118 s each on 8 vCPUs (AMD EPYC, Intel Xeon).", "DD-RSH-CAM band edges of the host in our DFT code (6 atoms): 15 s on 16 vCPUs (AMD EPYC).", "DD-RSH-CAM relaxation of the host's own cell in our DFT code (6 atoms): 37 s on 8 vCPUs (AMD EPYC).", "DD-RSH-CAM band edges of the host in our DFT code (6 atoms): 45 s on 8 vCPUs (Intel Xeon).", "HSE06 single point of a reference in our DFT code, 2 runs (2 atoms): 36 to 41 s each on 8 vCPUs (AMD EPYC).", "r²SCAN single point, with a search for lower states, in our DFT code, 4 runs (72 atoms): 42 to 325 s each on 8 vCPUs (AMD EPYC, Intel Xeon).", "r²SCAN single point of a reference in our DFT code, 2 runs (2 atoms): 3 to 8 s each on 8 vCPUs (AMD EPYC).", "G₀W₀ of the host in our DFT code (6 atoms): 7 s on 16 vCPUs (AMD EPYC).", "G₀W₀ of a doped supercell in our DFT code, 2 runs (72 atoms): 85 to 98 s each on 16 vCPUs (AMD EPYC)."]}